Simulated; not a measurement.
{"formula": "CsLi4NbO5", "space_group": "P-1", "property": "refractive index and optical absorption", "method": {"name": "r²SCAN by independent particles, moved to HSE06's gap, without excitons, local fields, phonons or spin–orbit coupling", "program": "dft", "known_error": "In our tests on 54 crystals with direct gaps over 1.2 eV, it missed the refractive index measured below the gap by 3% on average, while Abbe numbers were about a quarter too high, and absorption near the edge was often only half the measured."}, "notes": ["The onsets share the error of HSE06's gap. In our tests on 35 oxides of early transition metals to which it gave over 4 eV, HSE06's gap was always wider than the measured one, mostly an edge of absorption, by 1.0 eV on average.", "The remaining notes are on the crystal's structure and ground state.", "In a wide-gap oxide of Ti, V, Nb, Ta, Mo or W, the gap in r²SCAN is typically 0 to 15% below the measured edge of absorption, by our tests."], "values": {"refractive_index_at_long_wavelengths": 1.84, "electronic_permittivity": 3.38, "refractive_index_at_589_nm": 1.87, "refractive_index_at_589_nm_by_polarisation": {"at 22° from c": 1.86, "at 53° from b": 1.87, "at 21° from a": 1.89}, "birefringence_at_long_wavelengths": 0.026, "birefringence_at_589_nm": 0.031, "abbe_number": 36, "onset_of_direct_absorption_at_1_per_μm_eV": 5.59, "onset_above_band_gap_eV": 0.33, "onset_of_direct_absorption_at_10_per_μm_eV": 5.86, "direct_absorption_at_589_nm_per_μm": 0, "efficiency_of_an_ideal_solar_cell_0.5_μm_thick_by_direct_absorption_percent": 0.0}, "structure": {"cell": {"a": 5.878, "b": 5.906, "c": 9.391, "alpha": 95.58, "beta": 99.65, "gamma": 119.73}, "sites": [["Cs", "2i", 0.1168, 0.2809, 0.3999], ["Li", "2i", 0.1041, 0.9089, 0.0736], ["Li", "2i", 0.1645, 0.5173, 0.1102], ["Li", "2i", 0.3993, 0.0796, 0.9105], ["Li", "2i", 0.4128, 0.9227, 0.316], ["Nb", "2i", 0.3368, 0.5107, 0.8271], ["O", "2i", 0.0449, 0.7412, 0.2462], ["O", "2i", 0.2405, 0.7312, 0.9586], ["O", "2i", 0.2813, 0.2729, 0.0242], ["O", "2i", 0.4073, 0.7202, 0.6866], ["O", "2i", 0.4486, 0.2741, 0.7501]], "relaxed_in": "r²SCAN", "starting_structure": "a guess, made by putting other elements into another crystal's structure, and relaxing or resizing it with learned potentials"}, "ground_state": {"method": "r²SCAN", "program": "dft", "energy_above_hull_meV_per_atom": 0, "magnetic_order": "none"}, "notes_on_the_results": {"notes": ["Every transition is moved up by 1.05 eV, which makes the least direct gap 5.26 eV, as in HSE06. That is also its band gap.", "The transition across r²SCAN's least direct gap, at Γ, is weak: its Kane energy 2|p|²/m is 0.13 eV, as a mean over polarisations. The first transition at that point whose mean Kane energy is 1 eV or more lies 1.29 eV higher.", "Direct absorption that is under 1 per μm, but can still matter in a thick piece, begins at the least direct gap of 5.26 eV.", "Some polarisation reaches 1 per μm at 5.52 eV, and at 5.67 eV all of them do, a spread of 0.15 eV. The first polarisation lies at 6° from a and the last at 42° from c, 82° apart.", "Up to 12 eV, the mean ε₂, smoothed by 0.1 eV, has peaks of 4.9 at 6.8 eV, 3.4 at 8.5 eV and 3.7 at 10.2 eV."]}, "run_times": {"this_property": ["HSE06 single point with band energies (22 atoms, 24 k-points, bands at 5 k-points): 35 s on 16 vCPUs (Intel Xeon).", "r²SCAN single point with independent-particle optics (22 atoms, 75 k-points, 136 bands, k·p interpolation between the k-points): 76 s on 16 vCPUs (Intel Xeon).", "r²SCAN single point with independent-particle optics (22 atoms, 75 k-points, 1 k-point for the optics, 47 empty bands): 9 s on 16 vCPUs (AMD EPYC).", "Together these used 32 vCPU-minutes."]}}